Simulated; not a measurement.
{"formula": "Cs2O2", "space_group": "Immm", "property": "electric field gradients and quadrupole couplings", "method": {"name": "r²SCAN+rVV10", "program": "dft", "known_error": "In our tests on 74 crystals, 83 quadrupole couplings of various elements lay typically 10% from the measured ones, and within 25% four times in five, though small ones can be far off."}, "notes": ["The gradients are for atoms at rest. Vzz is the tensor's principal value of largest size. A coupling is the size of eQVzz/h, for the isotope's tabulated quadrupole moment Q (Stone, IAEA, INDC(NDS)-0833, 2021).", "The remaining notes are on the crystal's structure and ground state.", "The gap in r²SCAN+rVV10 is typically 20 to 30% too narrow, by our tests."], "structure": {"cell": {"a": 4.258, "b": 6.384, "c": 7.483}, "sites": [["Cs", "4i", 0, 0, 0.2517], ["O", "4g", 0, 0.383, 0]], "relaxed_in": "r²SCAN+rVV10", "starting_structure": "a measured one from the Crystallography Open Database"}, "values": {"sites": {"Cs": {"Vzz_1e21_V_per_m2": 1.36, "asymmetry": 0.21, "isotope": "133Cs", "quadrupole_coupling_size_MHz": 0.113, "highest_NQR_line_MHz": 0.024}, "O": {"Vzz_1e21_V_per_m2": 29.1, "asymmetry": 0.06, "Vzz_axis": "along b (towards a neighbouring O)", "isotope": "17O", "quadrupole_coupling_size_MHz": 18.0, "highest_NQR_line_MHz": 5.4}}}, "ground_state": {"method": "r²SCAN+rVV10", "program": "dft", "energy_above_hull_meV_per_atom": 0, "magnetic_order": "none"}, "notes_on_the_results": {"notes": ["By Löwdin's projections, O's p orbital along the axis of Vzz holds 1.04 electrons, and the two across it 1.78 each on average. These counts move charge from anions to cations, so they compare only between sites with like neighbours, and to about 0.03 electron. In our tests such counts followed large changes of a gradient, but not always those of about 10%."]}, "run_times": {"this_property": ["r²SCAN+rVV10 single point with electric field gradients (4 atoms, 360 k-points): 7 s on 4 vCPUs (AMD EPYC).", "r²SCAN+rVV10 single point (4 atoms, 360 k-points): 7 s on 4 vCPUs (AMD EPYC).", "Together these used 56 vCPU-seconds."]}}